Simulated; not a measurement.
{"property": "capture of carriers at a defect's level", "host": "wurtzite GaN", "formula": "GaN", "space_group": "P6_3mc", "defect": "Li on a site of Ga next to Sn on a site of Ga", "symbol": "Li_Ga–Sn_Ga", "level": "(0/-1)", "series": ["Capture at the levels of Li_Ga–Sn_Ga in wurtzite GaN", "Capture at the (0/-1) level of Li_Ga in wurtzite GaN, alone and with a neighbouring defect", "Capture at the (0/-1) level of Sn_Ga in wurtzite GaN, alone and with a neighbouring defect"], "method": "Every value is calculated by DFT, and not measured, in our plane-wave PAW DFT code. Each is under its method's name: the screened hybrid HSE06; DD-r²SCAN, which is r²SCAN with a share of 1/ε∞ = 0.184 of unscreened exact exchange; the middle-range hybrid HISS; or plain r²SCAN, whose gap is too narrow. The cell has 156 sites, on r²SCAN's lattice, with one mean-value k-point and smooth cutoffs centred on 480 eV (HSE06 and HISS) and 510 eV (DD-r²SCAN and r²SCAN). Each charge's start came from a search of many sites, shapes and spins in r²SCAN and HSE06, on an earlier build. HSE06 relaxed those starts. To find two states that a downhill path joins, one charge's structure is then given the other charge and relaxed. Each method relaxed both states at those spins, and followed each along the line through the minima, with closed shells kept unpolarised. Lower electronic states were searched for at both minima's structures, and not at the other points. The points take a looser SCF tolerance than the default, which moved a test's energy by under 0.2 meV. Where the carrier leaves its orbital on the defect, the difference of the two curves is extended as a straight line. Levels have Kumagai and Oba's correction (Phys. Rev. B 89, 195205), and count from that method's own band edges. The ions beyond the cell are added, as a second vibration that a point charge displaces, to the relaxation energies, Huang–Rhys factors, light, barriers and cross-sections. Cross-sections follow Alkauskas, Yan and Van de Walle (Phys. Rev. B 90, 075202), on each method's anharmonic curves. All take HSE06's electron–phonon coupling with the bands within 26 meV of the edge, uncorrected for the cell's charge, and a point charge's Sommerfeld factor at HSE06's harmonic mean mass. That analysis is by our own code. There is no spin–orbit coupling, dispersion term, vibrational entropy or narrowing of the gap by vibrations.", "lab_check": {"result": "This kind missed most of the marks that were set before it was compared with measurements. Only its levels passed. The figures are HSE06's, mostly for Si, Ge and GaN, and no gate oxide or silicon nitride was checked.", "levels": "Passed in HSE06 and DD-r²SCAN, and missed in the other two. 55 of 57 were found, and missed by 0.13 eV on average (10% of the gap), and by up to 0.67. DD-r²SCAN's missed by 0.13, HISS's by 0.18 and r²SCAN's by 0.28. Differences within a host missed by 0.14 eV, which is 90% of their mean size, though those over 0.2 eV had the right sign in 93% of pairs. The only three in oxides (Ga₂O₃ and ZnO) were all about 0.4 eV too shallow (34 to 71% of their depth). HSE06's gaps of GaN and AlN are 8% too narrow, and the other hybrids' 5 to 16% too wide. Oxides' gaps may be further off.", "relaxation_energies": "Missed. 20 were too large by 0.17 eV on average (53% of the measured mean), as an offset and not a factor, and the other hybrids' were larger still. In GaN about 0.07 eV of that comes from how the measured ones are defined. Changes within a host were good to 28%, and those over 0.1 eV had the right sign in 96% of pairs. Ten phonon energies were 37% too low, largely as they leave out the ions beyond the cell.", "light": "Missed. All 16 energies were too low, by 0.45 eV on average (17%; DD-r²SCAN's missed by 12% and HISS's by 11%) and by up to 1.3 in ZnO, though changes over 0.2 eV within a host all had the right sign. Ten widths in GaN were within 11% on average, but their order was unreliable.", "cross_sections": "Missed badly. 30 of 44 got a value. The 16 that release under three times their relaxation energy were off by a median factor of 10, and by up to 10⁵. The other 14 were off by a median factor of about 6,000, and by up to 10¹⁰ or more, nearly all too low, as were all 7 at attractive centres.", "barriers": "Missed. The cross-sections' own had a value for only 11, which missed by 0.02 eV on average, or as much as their size. Of the 16 classical barriers on the curves, 8 were under 0.1 eV, and the rest were 0.12 to 2.3 eV. So a high barrier or a small cross-section here doesn't show that the real capture is slow."}, "known_error": "A random sample, of 69 levels of 25 defects, was repeated in HSE06 in a cell about twice as large, at one k-point. In gaps over 2 eV the levels moved by 0.3% of the gap on average, the relaxation energies by 1.5% of their mean and the barriers by 5% of theirs. In narrower gaps those were 1.3%, 7% and 27%, the last mostly in a few cases. Cross-sections typically moved under twofold, but at worst by over 10⁵ (in Ge). By the later, fuller set of those repeats, about one in nine distances between the minima, and one in seven Huang–Rhys factors, moved by 10% or more. Searching 26 crossings in all coordinates changed their barriers by about 20% of their mean, and lowered 5 by over 0.1 eV. In a small cell, VASP's HSE06 repeated 172 sums of the two relaxation energies to 0.3% of their mean in the wider gaps, and to 0.5% in the narrower. In one more it ended in another electronic state, and was 55% higher. A barrier that rests on an extended curve is rough. Searching 61 defects again, with three times the random moves, found a lower state at 7 of their 183 stable charges (4%).", "definitions": "Q is the mass-weighted distance along the straight line from the higher charge's minimum (x = 0) to the lower's (x = 1). A charge's relaxation energy is its energy at the other's structure above its own minimum. Its phonon energy is from the cell's curvature along Q about that minimum, and its Huang–Rhys factor counts the phonons in its relaxation. A barrier on the curves is the least classical energy at which the two states meet, with the carrier at its band's edge. Tunnelling or a crossing off the line can make a real activation energy far lower, and a repulsive centre's field adds to it. Marcus's is (released − λ)²/4λ, for the mean relaxation energy λ, where the two are within twofold. A capture is inverted if it releases more than the final charge's relaxation energy. Light's energies are vertical ones, between the level and that band's edge. They're given where they lie in the gap and both charges keep the carrier on the defect, and don't show that it glows. A width is at half height, for a Gaussian. It takes one vibration along the line for all those in the cell, and so is narrower than they would give wherever soft and stiff ones both take part. A cross-section is for direct capture by many phonons alone, into one final structure, and is the coefficient over √(3kT/m), with the density-of-states mass. It leaves out capture through excited or hydrogen-like states, other vibrations, Auger capture and light, so a real one can be far larger. The carrier is taken to be in its band, though many oxides trap holes by themselves. A host's atom between the sites, with an empty site beside it, has sometimes just swung aside by about 1 Å, with its bonds whole. A small v is a vacancy.", "notes_with_values_in_HSE06_unless_they_name_another_method": ["Some of these results are doubtful; see the notes after them."], "band_gap_eV": {"HSE06": 3.21, "DD-r²SCAN": 3.69, "HISS": 4.06, "r²SCAN": 2.36}, "level_above_valence_band_eV": {"HSE06": 0.82, "DD-r²SCAN": 1.1, "HISS": 1.24, "r²SCAN": 0.38}, "distance_between_the_minima_u½Å": {"HSE06": 1.78, "DD-r²SCAN": 1.82, "HISS": 1.92, "r²SCAN": 1.29}, "longest_move_of_an_atom_Å": {"HSE06": 0.18, "DD-r²SCAN": 0.19, "HISS": 0.21, "r²SCAN": 0.12}, "part_of_each_relaxation_energy_from_ions_beyond_the_cell_eV": 0.14, "states": [{"charge": 0, "net_spin_μB": 1, "structure_in_HSE06": "One Sn lies on a 4-fold site of Ga, with 4 N at 1.99 to 2.08 Å. One Li lies on a 4-fold site of Ga, with 4 N at 1.94 to 2.34 Å. Those two atoms are 3.08 Å apart.", "relaxation_is_a_rough_one_from_an_extended_curve_in": "r²SCAN", "relaxation_energy_eV": {"HSE06": 0.55, "DD-r²SCAN": 0.63, "HISS": 0.81, "r²SCAN": 0.28}, "phonon_energy_meV": {"HSE06": 36, "DD-r²SCAN": 37, "HISS": 39, "r²SCAN": 27}, "Huang_Rhys_factor": {"HSE06": 13.0, "DD-r²SCAN": 15.0, "HISS": 19.0, "r²SCAN": 6.4}}, {"charge": -1, "net_spin_μB": 0, "structure_in_HSE06": "One Sn lies on a 4-fold site of Ga, with 4 N at 1.98 to 2.08 Å. One Li lies on a 4-fold site of Ga, with 4 N at 2.01 to 2.06 Å. Those two atoms are 3.17 Å apart.", "relaxation_energy_eV": {"HSE06": 0.77, "DD-r²SCAN": 0.81, "HISS": 0.9, "r²SCAN": 0.48}, "phonon_energy_meV": {"HSE06": 43, "DD-r²SCAN": 43, "HISS": 44, "r²SCAN": 43}, "Huang_Rhys_factor": {"HSE06": 16.0, "DD-r²SCAN": 17.0, "HISS": 19.0, "r²SCAN": 9.5}}], "electron_capture": {"reaction": "Li_Ga–Sn_Ga(0) + e⁻ → Li_Ga–Sn_Ga(-1)", "centre": "neutral", "energy_released_eV": {"HSE06": 2.4, "DD-r²SCAN": 2.59, "HISS": 2.82, "r²SCAN": 1.98}, "Marcus's_barrier_eV": {"HSE06": 1.14, "DD-r²SCAN": 1.21, "HISS": 1.13, "r²SCAN": 1.7}, "emitted_light_eV": {"HSE06": 1.62, "DD-r²SCAN": 1.78, "HISS": 1.92, "r²SCAN": 1.5}, "its_width_at_0_K_eV": {"HSE06": 0.47, "DD-r²SCAN": 0.47, "HISS": 0.49, "r²SCAN": 0.43}, "absorbed_light_that_frees_the_carrier_eV": {"HSE06": 2.95, "DD-r²SCAN": 3.22, "HISS": 3.63}, "doubts_on_the_cross_section": "In HSE06 the capture releases over three times its relaxation energy, where one vibration gives far too little, and other routes usually take over.", "direct_multiphonon_cross_section_at_300_K_cm²": {"HSE06": 3.6e-24, "DD-r²SCAN": "under 1e-24", "HISS": "under 1e-24", "r²SCAN": 2e-23}, "in_HSE06": {"coupling_eV_per_u½Å": 0.0079, "coupling_taken_at": "Li_Ga–Sn_Ga(0)", "Sommerfeld_factor_at_300_K": 1.0, "coefficient_at_300_K_cm³_per_s": 9.3e-17, "cross_section_cm²": {"150 K": "under 1e-24", "450 K": 5.4e-23}, "its_activation_energy_near_300_K_eV": 0.15}}, "hole_capture": {"reaction": "Li_Ga–Sn_Ga(-1) + h⁺ → Li_Ga–Sn_Ga(0)", "centre": "attractive", "energy_released_eV": {"HSE06": 0.82, "DD-r²SCAN": 1.1, "HISS": 1.24, "r²SCAN": 0.38}, "barrier_rests_on_an_extended_curve_in": "HSE06, DD-r²SCAN, HISS and r²SCAN", "barrier_on_the_curves_eV": {"HSE06": 0.03, "DD-r²SCAN": "0.1 to 0.2, by where the extension begins", "HISS": 0.07, "r²SCAN": 0.01}, "Marcus's_barrier_eV": {"HSE06": 0.01, "DD-r²SCAN": 0.05, "HISS": 0.04, "r²SCAN": 0.0}, "emitted_light_eV": {"HSE06": 0.27, "DD-r²SCAN": 0.48, "HISS": 0.43}, "absorbed_light_that_frees_the_carrier_eV": {"HSE06": 1.59, "DD-r²SCAN": 1.91, "HISS": 2.14, "r²SCAN": 0.86}, "doubts_on_the_cross_section": "A value over 3.2e-14 cm² passes what s-wave scattering allows at 300 K, so it only shows that the capture is very fast.", "direct_multiphonon_cross_section_at_300_K_cm²": {"HSE06": 5.1e-13, "HISS": 1.8e-13, "r²SCAN": 5.1e-13}, "its_range_among_the_hybrids_in_decades": 0.5, "in_HSE06": {"coupling_eV_per_u½Å": 0.082, "coupling_taken_at": "Li_Ga–Sn_Ga(0)", "Sommerfeld_factor_at_300_K": 12.0, "coefficient_at_300_K_cm³_per_s": 5.1e-06, "cross_section_cm²": {"150 K": 9.3e-13, "450 K": 3.7e-13}, "its_activation_energy_near_300_K_eV": -0.02}}, "agreement_between_methods": {"the_level_lies": {"in the gap's lower half": "HSE06, DD-r²SCAN, HISS and r²SCAN"}, "the_lower_barrier_on_the_curves_is": {"the hole's": "HSE06, HISS and r²SCAN"}, "the_electron's_capture_is": {"inverted": "HSE06, DD-r²SCAN, HISS and r²SCAN"}, "the_hole's_capture_is": {"inverted": "HSE06, DD-r²SCAN, HISS and r²SCAN"}, "range_of_λ_among_the_hybrids_as_percent_of_its_mean": 26}, "atoms_in_HSE06": {"orbital_that_takes_the_carrier": "By Löwdin's projections at x = 0.5 and one k-point, which can make like atoms differ, it has 63% on N7 (mostly p) and 5% on N9 (mostly p), and 5% on the half of the atoms that is furthest from the defect.", "bonds_and_near_distances_that_change_most_Å_from_0_to_-1": ["N7–Li1 2.341 → 2.008", "N2–Li1 1.974 → 2.048", "N1–Li1 1.940 → 2.008", "N3–Li1 1.991 → 2.058", "Ga1–N7 1.952 → 1.885", "Ga2–N7 1.938 → 1.875"], "columns": "atom | place at x = 0, in Å from the defect's middle | move to x = 1, in Å | moments at x = 0 and 1, in μB | Bader charges likewise", "nearest_atoms": ["Sn1 | 0.08 -0.88 1.27 | 0.00 0.00 -0.01 | 0.00 0.00 | 2.07 2.07", "Li1 | -0.08 0.88 -1.27 | 0.15 0.09 -0.05 | 0.02 0.00 | 0.87 0.87", "N1 | -1.59 1.90 -1.93 | -0.01 -0.01 0.00 | 0.02 0.00 | -1.74 -1.73", "N2 | 0.09 -0.99 -1.89 | -0.01 -0.01 0.00 | 0.02 0.00 | -1.74 -1.73", "N3 | 0.09 1.04 0.71 | -0.01 0.00 0.03 | 0.01 0.00 | -1.69 -1.68", "N4 | 1.75 -1.88 0.66 | 0.00 0.00 0.00 | 0.00 0.00 | -1.67 -1.67", "N5 | -1.60 -1.88 0.65 | -0.01 -0.01 0.00 | 0.00 0.00 | -1.67 -1.67", "N6 | 0.07 -0.92 3.34 | 0.00 0.00 0.00 | 0.00 0.00 | -1.68 -1.68", "N7 | 1.87 1.96 -1.98 | -0.12 -0.07 0.05 | 0.70 0.00 | -1.28 -1.73", "Ga1 | 1.66 1.84 -3.92 | 0.01 0.01 0.11 | 0.02 0.00 | 1.69 1.68", "Ga2 | 3.30 0.88 -1.24 | -0.07 0.06 -0.04 | 0.02 0.00 | 1.69 1.68", "N8 | 3.26 4.61 -1.90 | 0.01 0.02 0.00 | 0.04 0.00 | -1.67 -1.69", "N9 | 4.86 1.84 -1.90 | 0.02 0.00 0.00 | 0.04 0.00 | -1.67 -1.69"]}, "curves_in_HSE06": {"columns": "x | Q in u½Å | the cell's energy in eV above its own minimum, of Li_Ga–Sn_Ga(0) | of Li_Ga–Sn_Ga(-1). Brackets mark a point that the curve leaves out, as one charge's electrons are changing their state there or before it, and a dash one that wasn't obtained.", "points": ["-2.33 | -4.15 | 2.587 | 5.664", "-1.69 | -3.01 | 1.392 | 3.908", "-1.10 | -1.96 | 0.597 | 2.506", "-0.54 | -0.96 | 0.144 | 1.416", "0.00 | 0.00 | 0.000 | 0.630", "0.25 | 0.44 | 0.030 | 0.365", "0.50 | 0.89 | 0.118 | 0.167", "0.75 | 1.33 | 0.254 | 0.043", "1.00 | 1.78 | (0.407) | 0.000", "1.46 | 2.59 | (0.630) | 0.159", "1.87 | 3.33 | – | 0.633", "2.26 | 4.02 | – | 1.445", "2.62 | 4.66 | – | 2.661"]}, "host_crystal": {"primitive_cell_Å": ["3.1839 0.0000 0.0000", "-1.5920 2.7574 0.0000", "0.0000 0.0000 5.1846"], "supercell_matrix": [[3, -1, 1], [-2, -3, 2], [1, -2, -2]], "nearest_image_Å": 12.6, "means_over_directions_in_r²SCAN": {"optical_permittivity": 5.43, "static_permittivity": 9.95, "mean_longitudinal_optical_phonon_meV": 91}, "masses_of_one_band_and_valley_in_HSE06": {"electron": {"density_of_states": 0.2, "harmonic_mean": 0.2}, "hole": {"density_of_states": 1.4, "harmonic_mean": 0.51}}}, "notes_on_the_results": {"notes_with_values_in_HSE06_unless_they_name_another_method": ["In HSE06 and DD-r²SCAN the carrier changes its orbital on the defect between the minima. The curves keep to one orbital, so barriers beyond that change are less sure.", "In DD-r²SCAN the range of the hole's barrier includes an extension from a point at which two orbitals seem to mix, which tends to be too high."]}, "run_times": ["HSE06 relaxation and search for lower electronic states in our DFT code, 3 runs (156 atoms): 21 to 27 s each on one H100.", "HSE06 in our DFT code: both charges' relaxations, the points of both curves, and the searches for lower electronic states (156 atoms): 154 s on one H100.", "HSE06 relaxation of the perfect supercell, and band edges in the primitive cell, in our DFT code (156 atoms): 19 s on one H200.", "HSE06 electron–phonon couplings with the band edges in our DFT code (156 atoms): 125 s on one H100.", "DD-r²SCAN in our DFT code: both charges' relaxations, the points of both curves, and the searches for lower electronic states (156 atoms): 200 s on one H100.", "DD-r²SCAN relaxation of the perfect supercell, and band edges in the primitive cell, in our DFT code (156 atoms): 17 s on one H200.", "HISS in our DFT code: both charges' relaxations, the points of both curves, and the searches for lower electronic states (156 atoms): 220 s on one H100.", "HISS relaxation of the perfect supercell, and band edges in the primitive cell, in our DFT code (156 atoms): 28 s on one H200.", "r²SCAN in our DFT code: both charges' relaxations, the points of both curves, and the searches for lower electronic states (156 atoms): 777 s on 32 vCPUs (AMD EPYC 9755).", "r²SCAN relaxation of the perfect supercell, and band edges in the primitive cell, in our DFT code (156 atoms): 12 s on one H200."]}